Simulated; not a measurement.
{"formula": "KCu4AsS4", "space_group": "P2_1", "property": "an insulator's optical gap, which is its quasiparticle gap less the exciton's binding", "method": {"name": "G₀W₀ with the Wannier–Mott model, starting from the crystal as relaxed in r²SCAN", "program": "dft", "as_run": ["Optical gap by G₀W₀, with the Wannier–Mott model in place of the Bethe–Salpeter equation, in the DFT code, from r²SCAN's states on its structure from r²SCAN. Spin–orbit coupling, phonons and the ions' screening are left out."], "by_quantity": ["optical gap: G₀W₀ and the Wannier–Mott model, for the lowest exciton, which may be dark or indirect; with the binding by the Wannier–Mott model"], "in_general": "The lowest singlet exciton's binding energy is taken off G₀W₀'s gap from r²SCAN. Spin–orbit coupling, phonons and the ions' screening are left out. The result missed 45 measured optical gaps above 3 eV by 0.4 eV on average, against HSE06's 0.8. It averaged 0.3 eV too low above 5 eV. Those tests extrapolated the basis, where this calculation takes the DFT code's correction for it, and their errors needn't hold where compact d or f levels form a band edge. The DFT code calculates the quasiparticle levels and solves the equation. Our own scripts extrapolate both in k-points, apply the DFT code's correction for the incomplete basis, subtract the binding from the gap, and use the Wannier–Mott formula for an exciton that is too wide.", "caveats": ["No parameter was fitted to measurement, but r²SCAN is G₀W₀'s usual start here because it came nearest to measured gaps in tests, which may have included this crystal."]}, "notes": ["Optical gap by G₀W₀, with the Wannier–Mott model in place of the Bethe–Salpeter equation, in the DFT code, from r²SCAN's states on its structure from r²SCAN. Spin–orbit coupling, phonons and the ions' screening are left out."], "caution": "Some of these results are doubtful; see the notes after them.", "values": {"optical_gap_by_G₀W₀_and_the_Wannier–Mott_model_in_eV": "2.14 (with the binding by the Wannier–Mott model)", "energy_of_the_lowest_direct_exciton_by_G₀W₀_and_the_Wannier–Mott_model_in_eV": 2.16, "excess_of_the_least_direct_gap_over_the_band_gap_by_G₀W₀_before_the_exciton_in_eV": 0.02, "binding_energy_of_the_exciton_that_the_optical_gap_counts_in_eV": "0.11 (by the Wannier–Mott model)", "band_gap_by_G₀W₀_before_the_exciton_in_eV": 2.25, "is_found_to_have_a_dark_or_weak_lowest_exciton_with_no_bright_line_within_0.4_eV_(counted_as_no_if_its_brightness_isn't_calculated)": false}, "structure": {"cell": {"a": 6.498, "b": 6.388, "c": 9.571, "beta": 102.97}, "sites": [["K", "2a", 0.1749, 0, 0.1363], ["Cu", "2a", 0.1347, 0.4907, 0.3889], ["Cu", "2a", 0.2065, 0.143, 0.5462], ["Cu", "2a", 0.4242, 0.1156, 0.8739], ["Cu", "2a", 0.48, 0.8543, 0.514], ["As", "2a", 0.3014, 0.6392, 0.7474], ["S", "2a", 0.0375, 0.4421, 0.6017], ["S", "2a", 0.1138, 0.9059, 0.8082], ["S", "2a", 0.3438, 0.4379, 0.9481], ["S", "2a", 0.4391, 0.622, 0.341]], "relaxed_in": "r²SCAN", "starting_structure": "a measured one from the Crystallography Open Database"}, "notes_on_the_results": {"notes": ["Band gap by G₀W₀: 2.25 eV, indirect, from Γ to the zone-boundary point k = (0, 0, 0.5). The least direct gap is 2.27 eV, at a point near k = (0.2, 0, −0.17). Other k-points, in another valley or along a flat band, lie so near an edge in energy that whether the gap is direct is too close to tell. Taken at face value, the valence band is 0.02 eV lower at a point near k = (0.27, 0, −0.25) than at Γ, and the conduction band is 0.02 eV higher at a point near k = (0.2, 0, −0.25) than at the zone-boundary point k = (0, 0, 0.5). Here k is in the reciprocal axes of the conventional cell.", "The exciton is too wide for the equation's k-meshes, so its binding there isn't settled. The Wannier–Mott model stands in, with r²SCAN's masses and an electronic permittivity of 7.56 by perturbation theory. It gives a binding energy of 0.11 eV. The exciton's brightness isn't calculated.", "Optical gap: 2.14 eV, with a numerical error of about 0.26 eV. That error's share from the basis isn't measured for this crystal, but is taken as 40% of G₀W₀'s correction for it, and at least 0.25 eV. The binding energy is taken off the band gap, which lies a little under the least direct one.", "The compact d levels of Cu converge very slowly with the basis in GW, so where they form a band edge, the gap rests on the DFT code's correction for that basis, and may be off by a few tenths of an eV."], "on_the_method": {"caveats": ["The exciton is too wide for the equation's k-meshes, so its binding there isn't settled. The Wannier–Mott model stands in, with r²SCAN's masses and an electronic permittivity of 7.56 by perturbation theory. It gives a binding energy of 0.11 eV.", "The compact d levels of Cu converge very slowly with the basis in GW, so where they form a band edge, the gap rests on the DFT code's correction for that basis, and may be off by a few tenths of an eV."], "uncertainty_of_the_calculation": {"optical gap": "0.26 eV"}}}, "run_times": {"this_calculation": ["G₀W₀@r²SCAN quasiparticle energies with their ground state, 2 runs (20 atoms, 1,003 bands, 100 eV screening cutoff): 35 s (8 k-points) and 1.8 min (16 k-points) on 16 vCPUs.", "G₀W₀@r²SCAN quasiparticle energies without the basis correction, with their ground state (20 atoms, 16 k-points, 1,003 bands, 100 eV screening cutoff): 52 s on 16 vCPUs (Intel Xeon).", "G₀W₀@r²SCAN quasiparticle energies with the basis correction, with their ground state (20 atoms, 16 k-points, 638 bands, 100 eV screening cutoff): 61 s on 16 vCPUs (Intel Xeon).", "r²SCAN single point with band energies (20 atoms, 24 k-points, bands at 2 k-points): 26 s on 4 vCPUs (Intel Xeon).", "r²SCAN single point with band energies, 3 runs (20 atoms, 96 k-points): from 26 s (bands at 1 k-point) to 41 s (bands at 14 k-points) on 16 vCPUs, summing to 97 s.", "r²SCAN DFPT permittivity and Born charges with their ground state (20 atoms, 120 k-points, 320-point k-mesh for the field's response in a reduced basis): 11 min on 16 vCPUs (AMD EPYC).", "BSE@r²SCAN singlet and triplet excitons with their ground state and RPA screening, 4 runs (20 atoms, 11 valence and 6 conduction bands, 311 empty bands in the screening, 50 eV screening cutoff): from 95 s (12 k-points) to 9.1 min (24 k-points) on 16 vCPUs (Intel Xeon), summing to 25 min.", "Together these used 11 vCPU-hours."]}}